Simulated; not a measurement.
{"formula": "AgCuIn2Te2Se2", "space_group": "C2", "property": "band gap under pressure", "method": {"name": "r²SCAN+rVV10, from cells of slightly less and more volume with the shape and atoms relaxed, at 0 K", "program": "dft", "known_error": "In our tests of r²SCAN on nine mostly stiff crystals without moments, the gap's dE/d ln V was on average 1.0 eV from the measured one and its dE/dP 7 meV per GPa, though a soft crystal's error per GPa can be many times that."}, "notes": ["The remaining notes are on the crystal's structure and ground state.", "The ground state's two gaps alone don't show whether spin–orbit coupling has inverted the bands.", "r²SCAN+rVV10 puts Cu's and Ag's filled d levels too high, so such a compound's gap is typically 0.6 to 1.1 eV too narrow, and can close.", "With spin–orbit coupling a gap in r²SCAN+rVV10 is usually too narrow, unless the bands are inverted, so it needn't be nearer the real one than the gap without."], "caution": "Some of these results are doubtful; see the notes after them.", "values": {"gap_slope_with_pressure_meV_per_GPa": 40.3, "gap_slope_with_log_volume_eV": -2.14, "least_direct_gap_slope_with_log_volume_eV": -2.14, "hydrostatic_bulk_modulus_GPa": 53.1}, "structure": {"cell": {"a": 8.601, "b": 12.203, "c": 6.131, "beta": 134.63}, "sites": [["Ag", "2a", 0, 0, 0], ["Cu", "2b", 0, 0.2774, 0.5], ["In", "2a", 0, 0.5085, 0], ["In", "2b", 0, 0.7693, 0.5], ["Te", "4c", 0.2244, 0.1469, 0.961], ["Se", "4c", 0.2337, 0.384, 0.4908]], "relaxed_in": "r²SCAN+rVV10", "starting_structure": "a calculated one from the Materials Project"}, "ground_state": {"method": "r²SCAN+rVV10", "program": "dft", "energy_above_hull_meV_per_atom": 26, "band_gap_eV": 0.23, "band_gap_with_spin_orbit_eV": 0.11, "magnetic_order": "none"}, "notes_on_the_results": {"notes": ["With 1% less and more volume (steps of 0.01 in ln V), and the shape and atoms relaxed, the pressure changes by +0.54 and −0.52 GPa, which is a bulk modulus of 53.1 GPa. Each 1% of volume changes a by 0.36%, b by 0.32% and c by 0.34%, and the angles too.", "The r²SCAN+rVV10 gap changes by +21 meV when squeezed and by −21 meV when stretched, so dE/d ln V is −2.14 eV and dE/dP is 40.3 meV per GPa.", "The gap stays direct, so the least direct gap has nearly the same slope.", "Spin–orbit coupling more than halves the gap in r²SCAN+rVV10, so these values, which leave it out, may be far off."]}, "run_times": {"this_property": ["r²SCAN+rVV10 relaxation in a fixed cell, 7 runs (8 atoms, 189 k-points): from 13 s (1 step) to 31 s (5 steps) on 16 vCPUs (AMD EPYC), summing to 2.5 min.", "r²SCAN+rVV10 single point with band energies, 3 runs (8 atoms, 96 k-points, bands at 171 k-points): 16 to 17 s each on 16 vCPUs (AMD EPYC), summing to 49 s.", "Together these used 54 vCPU-minutes."]}}